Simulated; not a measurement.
{"title": "Selective deposition: WCl₅ [tungsten pentachloride] on a layer of the inhibitor AcOH [acetic acid] on amorphous SiO₂ with 4.1 OH per nm²", "layer": {"each_molecule_binds_by": "AcOH + OH* → C₂H₃O₂* + H₂O", "molecules_in_the_full_cell": 5, "molecules_per_nm2": 3.4, "note": "The layer is taken as given here, whether or not it would form and last at a process's temperature."}, "notation": "A star marks what is bound to the surface, and an inhibitor's group is written as its formula in square brackets.", "series": [{"series": "Selective deposition: WCl₅ [tungsten pentachloride] on a layer of AcOH [acetic acid] on each surface", "what_changes": "the surface"}, {"series": "Selective deposition: each precursor on a layer of AcOH [acetic acid] on amorphous SiO₂ with 4.1 OH per nm²", "what_changes": "the precursor"}, {"series": "Selective deposition: WCl₅ [tungsten pentachloride] on a layer of each inhibitor on amorphous SiO₂ with 4.1 OH per nm²", "what_changes": "the inhibitor"}], "method": {"slab": "The slab was cut from a glass that the learned potential PET-MAD-S 1.6 quenched from the melt, and that r²SCAN+rVV10 relaxed to zero stress. Its lower part is held, and the cut bonds there are capped with H or OH. That potential chose which silanols to condense, and annealed the top, and r²SCAN+rVV10 then chose among several forms. Learned potentials proposed the layer's packing. For this record DFT relaxed all but the 34 held atoms of the slab's 126 (Si₂₉C₁₀H₂₂O₆₅), in a periodic cell of 12.05 by 12.04 Å at 91° (1.45 nm²) that is 27.5 Å high. Those atoms and that height are the full layer's.", "dft": "Plane-wave PAW DFT, with a cutoff of 540 eV (around which the plane waves fade out), the Γ point alone, Gaussian smearing of 0.01 eV and a dipole correction. Each gas is one molecule in a box, at the same cutoff. Structures were converged on r²SCAN+rVV10's own forces, to 0.05 eV/Å, or at worst 0.1, unless a doubt says otherwise, by our optimiser, in which a learned potential only chooses the next point. Each energy is then a single point with a search for lower electronic states, magnetic ones included. The values in HSE06-D3(BJ), optB88-vdW and rev-vdW-DF2 are such single points on r²SCAN+rVV10's structures, and not those methods' own minima or saddles.", "search": "The structures were proposed by the potential PET-MAD (PET-MAD-S 1.6, learned from r²SCAN without spin), with D3(BJ) added. For binding, the whole precursor was dropped on the layer from up to 32 starts, and the lowest were briefly annealed with the layer. A reaction's own start counts as bound too, unless the potential's way in to it has a hump that would hinder it. A lower start behind such a hump is noted, or listed as a reaction if it binds by over 1.8 eV. Each search's energies count from the lowest, in DFT, of a few forms of the layer alone, among them any lower one that it had itself made. These reactions were searched, unless a note says otherwise: the sort that is fastest on the clean face and up to two others, at the roomiest places that the layer leaves, and the likeliest of a few sorts of attack on the inhibitor. For each, the precursor was lowered into the layer from up to 32 starts, held with its bonds half made, and annealed. The lowest structures were climbed to saddles, or scanned along those bonds. Where the top was low, the precursor was also drawn back out by stages, to look for a higher point on its way in. DFT then converged the best path's top and its products, but didn't follow the path between them. A saddle has a negative curvature in DFT along the reacting bonds, and may have soft unstable motions besides. Where none was reached, the top is a structure that springs held, without the springs' energy, which can lie above or below the true saddle. Where the way in has a top too, the values are for the one whose free energy at 500 K is estimated to be higher, and each rate takes whichever is higher by its own method and temperature. A second learned potential also annealed some of the best structures, and its structure is used where DFT found that clearly lower. A lower pose or path, or another reaction altogether, may exist.", "states": "All of these are r²SCAN+rVV10's, unless a key names another method. An atom's number is its place in the cell, and a bonded neighbour is any atom within about 1.3 times the sum of the covalent radii, which at a saddle can be a mere contact. Energies count from the surface before the step, with any arriving gas far away. Atoms' moments are Hirshfeld's. A slab's gap and edges are those of the whole thin slab at its k-points, surface states and underside included, so they aren't the material's own. The dipole is the whole cell's, and is positive where its positive end is on top. The room above a site is the mean distance to the inhibitors' nearest heavy atom from points 1.5, 3 and 4.5 Å above it, each counted up to 6 Å. Positions are those of the precursor and the atoms that hold it, with the vacuum along +z.", "rates": "Rates are by transition-state theory, from each named method's energies on r²SCAN+rVV10's structures, with a value for each temperature. The spread is the range of the methods' logarithms. rev-vdW-DF2 and optB88-vdW are close kin, so their agreement shows little. Gases are ideal, with their translation, rigid rotation, symmetry number and spin. Calculated vibrations are r²SCAN+rVV10's harmonic ones, of the whole molecule and of the surface's light atoms that it engages. A small imaginary one counts as real, and any under 50 cm⁻¹ is raised to that. Vibrations from the clean face are r²SCAN+rVV10's harmonic ones for the same sort of state without the inhibitor, so they leave out any entropy that crowding takes. Estimated vibrations come from a rule of ours, which turns a gas's rigid motions into soft vibrations and is fitted to calculated ones, so their prefactors are only typical ones. On 919 calculated states, most of them outside that fit, it misses the free energy's thermal part by 12% on average (about 13-fold in a rate at 280 °C), and by far more with bulky ligands, so it's shifted to match a like calculated state where there is one. Every site is taken to cover 0.2 nm², to match the calculated one, to ignore its neighbours and to trap each molecule that strikes it while it's empty. Desorption follows from that by detailed balance. “At once” marks a constant over kT/h, about 10¹³ s⁻¹, where this theory fails and no spread is given. A reaction's rate is how fast an unreacted site is converted for good, if that were its only reaction. A product can fall back until its by-product leaves, or until a further step uses it up, which is assumed to take a second. Only the time that a site spends unreacted is counted, so a rate can exceed that step's. The rate includes the wait for a molecule, so it can't exceed the collisions, and methods that all reach that limit may still differ on the barrier. Tunnelling, other conformers and a weakly bound molecule's free gliding are left out, so the spread isn't the whole error. These are single steps on an ideal face, and not rates of growth."}, "known_errors": ["This method's transition states missed our check against measurements: r²SCAN+rVV10 put 18 of 19, mostly of small molecules on silicon and metals, lower against the gas than experiments do, and was off by 0.38 eV on average (76% of their mean size, or 3.7 decades in a rate at 250 °C), and rev-vdW-DF2 by 0.30 eV (59%). A second check judged r²SCAN+rVV10's mean errors by pass marks that we fixed beforehand. Its measurements are mostly of small molecules, and its desorptions mostly of weakly bound ones, near 200 K. The 55 free-energy barriers to desorption from metals were 22% off, mostly too high, which passes, but is no better than guessing one value for all (rev-vdW-DF2 was 30% off, mostly too low, and misses). Without Au and Ag r²SCAN+rVV10's error is 32%, which would miss. The 31 on bare oxides and graphite were 18% off, which passes (rev-vdW-DF2 was 29% off, and misses). The 20 prefactors of desorption were 1.5 decades off, mostly too high, which only just passes, but is no better than guessing one value for all. The 16 free-energy barriers to a first reaction on metals were 26% off, mostly too low, which misses (rev-vdW-DF2 was 26% off, mostly too low, and misses). The 14 free-energy barriers to a layer's decomposition on metals were 51% off, mostly too high, which misses, and is no better than guessing one value for all (rev-vdW-DF2 was 50% off, and misses). The worst was four times too high, in a perfect layer that left its fragments no free site, and 3 more layers gave no value. The 10 chances that a precursor reacts at a collision were 4.2 decades off, too high in 8, which misses, and is no better than guessing one value for all (rev-vdW-DF2 was 4.0 decades off, too high in 8, and misses). About half of those references are our estimates from the dose that saturates a face, whereas the calculation is for its best site. The 12 chances that H₂ or CH₄ reacts at a collision with a metal were 1.6 decades off, too high in 12, which passes (rev-vdW-DF2 was 1.0 decades off, too high in 10, and passes). The 43 full layers' densities were 27% off, which misses. On metals the outcome was right for 42 of 43 molecules that react on heating, and 18 of 27 that leave whole, which misses. Another 5 of its slowest cases hadn't ended. No rate was checked for a precursor of Mo, Ru or Hf, on a native oxide, or for any precursor on a layer.", "The layer is one packing in a small periodic cell, on an ideal slab, and a missing molecule repeats in every cell. A real layer has a range of gaps, and boundaries and dirt, and can spread aside to make room. A co-reactant can also change it, as by hydrolysing a silane's remaining ligands. So these numbers don't say whether a real film grows. No barrier in a layer has been checked against a measurement.", "Forty cases on layers were searched again, from another seed and with twice the effort. In r²SCAN+rVV10, 76 bound states moved by 0.06 eV on average (5% of the binding), and three were lower by 0.2 to 0.9 eV. 126 reactions' tops moved by 0.15 eV (13% of their mean distance from the gas's level): 12 were lower by 0.2 to 1.3 eV, and 14 higher by 0.2 to 1.0. So the fastest rate at 250 °C moved over a hundredfold on 17 of 75 faces. Both searches share their potentials and their rules for sites, and can miss the same path.", "Outside the rates, energies are electronic ones, extrapolated to no smearing, with no zero-point, thermal or entropy terms and no spin–orbit coupling. They hold for this slab and coverage, and the slab's size wasn't varied for this case.", "These are calculated steps on ideal slabs, and no forecast of whether or where a film grows, even where the methods agree. A rule that we built on such steps called 22 of 50 published cases of selective deposition rightly (44%), where always saying “no selectivity” gets 25.", "The SiO₂ slab isn't in its lowest form. The values here count from the slab as it was prepared, unless they say otherwise."], "doubts": ["This is one patch of 1.5 nm² of one glass, whose sites differ from each other and from other patches'. It has strained small rings, and hollows about 5 Å deep."], "on_the_full_layer": {"the_layer_alone": {"room_above_the_roomiest_site_Å": 3.6, "gap_eV": {"r²SCAN+rVV10": 5.3, "HSE06-D3(BJ)": 6.63}, "band_edges_from_the_vacuum_eV": {"r²SCAN+rVV10": {"highest_filled": -6.75, "lowest_empty": -1.45}, "HSE06-D3(BJ)": {"highest_filled": -7.69, "lowest_empty": -1.06}}, "dipole_e_Å": -0.03}, "binding": {"value": {"quantity": "adsorption energy of the whole precursor, which is negative where it binds", "eV": {"r²SCAN+rVV10": -1.3, "HSE06-D3(BJ)": -1.27, "optB88-vdW": -1.33, "rev-vdW-DF2": -1.08}, "agreement": "The slab's 4 methods with dispersion agree on the sign, and span 0.25 eV, or 19% of r²SCAN+rVV10's value."}, "held_by": "bonding of its W to an inhibitor's O", "shortest_distances_Å": {"its W to an inhibitor's O": 2.07}, "height_of_its_W_above_the_undisturbed_layer's_highest_heavy_atom_Å": 0.2, "bader_charge_of_the_bound_molecule_e": -0.1}, "reactions": [{"sort": "exchange of its Cl with the face's O–H", "equation": "O–H* + WCl₅ → O–WCl₄* + HCl"}, {"sort": "an attack at the O that anchors the inhibitor, with a ligand going to the face's Si", "equation": "[C₂H₃O₂]* + WCl₅ → Cl* + [C₂H₃O₂]WCl₄", "outcome": "DFT converged a saddle, which in the learned potential leads from the whole precursor to the products. On the way in between the inhibitors, the potential found no hump that lay above both its own top of the reaction and a level 1.1 eV under the gas.", "doubts": ["Some of these results are doubtful; see the notes after them."], "values": [{"quantity": "energy of the saddle, from the layer and the gas apart", "eV": {"r²SCAN+rVV10": 0.46, "HSE06-D3(BJ)": 0.55, "optB88-vdW": 0.32, "rev-vdW-DF2": 0.62}, "agreement": "The slab's 4 methods with dispersion agree on the sign, and span 0.30 eV, or 65% of r²SCAN+rVV10's value."}, {"quantity": "barrier, from the bound precursor to the saddle", "eV": {"r²SCAN+rVV10": 1.76, "HSE06-D3(BJ)": 1.83, "optB88-vdW": 1.65, "rev-vdW-DF2": 1.7}, "agreement": "The slab's 4 methods with dispersion span 0.18 eV, or 10% of r²SCAN+rVV10's value."}, {"quantity": "reaction energy with all the products on the surface, from the layer and the gas apart", "eV": {"r²SCAN+rVV10": -1.05, "HSE06-D3(BJ)": -1.04, "optB88-vdW": -1.19, "rev-vdW-DF2": -0.93}, "agreement": "The slab's 4 methods with dispersion agree on the sign, and span 0.26 eV, or 25% of r²SCAN+rVV10's value."}, {"quantity": "reaction energy with its last product in the gas, from the layer and the gas apart", "eV": {"r²SCAN+rVV10": -0.23, "HSE06-D3(BJ)": -0.11, "optB88-vdW": -0.08, "rev-vdW-DF2": -0.18}, "agreement": "The slab's 4 methods with dispersion agree on the sign, and span 0.15 eV, or 65% of r²SCAN+rVV10's value."}], "states": [{"state": "the reaction's top", "energy_eV": 0.46, "lengths_Å": {"W127–O94": 2.39, "Cl128–Si72": 2.52, "W127–Cl128": 2.55, "O94–Si72": 1.87}, "height_of_its_W_above_the_undisturbed_layer's_highest_heavy_atom_Å": -1.4, "bonded_neighbours_Å": {"Si72": "O90 1.60, O60 1.63, O70 1.66, O94 1.87, Cl128 2.52", "O94": "C93 1.33, Si72 1.87, W127 2.39", "W127": "O95 2.20, O94 2.39, Cl132 2.27, Cl129 2.28, Cl131 2.29, Cl130 2.30, Cl128 2.55", "Cl128": "Si72 2.52, W127 2.55"}, "bader_charges_e": {"Si72": 3.28, "O94": -1.34, "W127": 2.37, "Cl128": -0.61}, "moments_muB": {"cell": 1.0, "W127": 0.75}, "gap_eV": {"r²SCAN+rVV10": 0.68, "HSE06-D3(BJ)": 1.7}, "dipole_e_Å": -0.2}, {"state": "the products on the surface", "energy_eV": -1.05, "lengths_Å": {"W127–O94": 2.08, "Cl128–Si72": 2.03, "W127–Cl128": 4.22, "O94–Si72": 4.8}, "height_of_its_W_above_the_undisturbed_layer's_highest_heavy_atom_Å": -0.3, "bonded_neighbours_Å": {"Si72": "O90 1.61, O60 1.61, O70 1.63, Cl128 2.03", "O94": "C93 1.28, W127 2.08", "W127": "O94 2.08, O95 2.10, Cl130 2.24, Cl132 2.25, Cl129 2.30, Cl131 2.33, C93 2.51", "Cl128": "Si72 2.03"}, "bader_charges_e": {"Si72": 3.28, "O94": -1.17, "W127": 2.43, "Cl128": -0.79}, "moments_muB": {"cell": 1.0, "W127": 0.74}, "gap_eV": {"r²SCAN+rVV10": 0.79, "HSE06-D3(BJ)": 1.81}, "dipole_e_Å": -0.14}, {"state": "the surface without what leaves", "energy_eV": -0.23, "lengths_Å": {"Cl128–Si72": 2.04}, "bonded_neighbours_Å": {"Si72": "O60 1.61, O90 1.61, O70 1.64, Cl128 2.04", "Cl128": "Si72 2.04"}, "bader_charges_e": {"Si72": 3.28, "Cl128": -0.79}, "gap_eV": {"r²SCAN+rVV10": 5.36, "HSE06-D3(BJ)": 6.77}, "dipole_e_Å": 0.27}], "positions_Å": {"the reaction's top": "O60 7.94 5.91 13.04; O70 9.50 6.85 14.79; Si72 8.34 5.67 14.60; O90 9.09 4.25 14.67; C93 5.36 5.31 14.47; O94 6.55 5.42 15.05; O95 4.44 5.70 15.21; W127 5.52 6.27 17.04; Cl128 8.05 5.95 17.08; Cl129 5.91 8.14 15.80; Cl130 3.37 6.89 17.52; Cl131 5.14 4.05 17.48; Cl132 6.00 7.00 19.13"}, "notes_on_the_results": {"doubts": ["Its saddle is so flat that the precursor's and the reacting atoms' vibrations show no unstable mode, so it may be only a shoulder."]}}], "not_searched": ["The clean face's reaction WCl₅ → WCl₄* + Cl* wasn't searched here."], "rates": {"celsius": [250, 400, 550], "gas_pressure_Pa": 10, "log10_collisions_with_a_site_per_second": [4.1, 4.0, 4.0], "the_whole_molecule": {"vibrations": "estimated", "entropy_of_adsorption_J_per_mol_K_at_400_C_and_1_bar": -181, "desorption": {"log10_prefactor_per_second_at_400_C": 17.3, "arrhenius_activation_energy_eV_at_400_C": {"r²SCAN+rVV10": 1.23, "rev-vdW-DF2": 1.0, "optB88-vdW": 1.25, "HSE06-D3(BJ)": 1.2}, "log10_rate_constant_per_second": {"r²SCAN+rVV10": [5.4, 8.1, 9.7], "rev-vdW-DF2": [7.6, 9.8, 11.1], "optB88-vdW": [5.2, 7.9, 9.6], "HSE06-D3(BJ)": [5.7, 8.3, 9.9], "spread": [2.4, 1.9, 1.5]}}, "log10_share_of_sites_taken_if_it_did_not_react": {"r²SCAN+rVV10": [-1.3, -4.0, -5.8], "rev-vdW-DF2": [-3.5, -5.7, -7.1], "optB88-vdW": [-1.1, -3.9, -5.6], "HSE06-D3(BJ)": [-1.6, -4.3, -5.9], "spread": [2.4, 1.8, 1.5]}}, "reactions": [{"equation": "O–H* + WCl₅ → O–WCl₄* + HCl"}, {"equation": "[C₂H₃O₂]* + WCl₅ → Cl* + [C₂H₃O₂]WCl₄, where the inhibitor's group is in square brackets", "vibrations": "estimated", "over_its_transition_state_from_the_bound_molecule": {"log10_prefactor_per_second_at_400_C": 13.2, "arrhenius_activation_energy_eV_at_400_C": {"r²SCAN+rVV10": 1.82, "rev-vdW-DF2": 1.76, "optB88-vdW": 1.71, "HSE06-D3(BJ)": 1.89}, "log10_rate_constant_per_second": {"r²SCAN+rVV10": [-4.3, -0.4, 2.1], "rev-vdW-DF2": [-3.7, 0.1, 2.5], "optB88-vdW": [-3.2, 0.4, 2.8], "HSE06-D3(BJ)": [-4.9, -0.9, 1.7], "spread": [1.7, 1.3, 1.1]}}, "log10_reverse_rate_constant_per_second": {"r²SCAN+rVV10": [-1.8, 1.5, 3.7], "rev-vdW-DF2": [-2.2, 1.2, 3.4], "optB88-vdW": [-1.9, 1.5, 3.6], "HSE06-D3(BJ)": [-2.6, 0.9, 3.1], "spread": [0.8, 0.6, 0.6]}, "desorption_of_its_by_product": {"log10_prefactor_per_second_at_400_C": 18.1, "arrhenius_activation_energy_eV_at_400_C": {"r²SCAN+rVV10": 0.74, "rev-vdW-DF2": 0.67, "optB88-vdW": 1.04, "HSE06-D3(BJ)": 0.85}, "log10_rate_constant_per_second": {"r²SCAN+rVV10": [10.9, 12.5, "at once"], "rev-vdW-DF2": [11.5, 13.0, "at once"], "optB88-vdW": [8.0, 10.3, 11.7], "HSE06-D3(BJ)": [9.8, 11.7, 12.8], "spread": [3.5, 2.7, null]}}, "log10_chance_that_a_colliding_molecule_reacts_before_it_leaves": {"r²SCAN+rVV10": [-9.7, -8.5, -7.6], "rev-vdW-DF2": [-11.2, -9.7, -8.6], "optB88-vdW": [-8.4, -7.4, -6.8], "HSE06-D3(BJ)": [-10.6, -9.2, -8.2], "spread": [2.8, 2.3, 1.8]}, "log10_rate_per_site_per_second_if_it_were_the_only_reaction": {"r²SCAN+rVV10": [-5.6, -4.4, -3.7], "rev-vdW-DF2": [-7.2, -5.6, -4.6], "optB88-vdW": [-4.3, -3.4, -2.8], "HSE06-D3(BJ)": [-6.5, -5.2, -4.2], "spread": [2.9, 2.2, 1.8]}}]}}, "on_the_layer_with_one_molecule_missing": {"the_layer_alone": {"room_above_the_roomiest_site_Å": 5.2, "gap_eV": {"r²SCAN+rVV10": 5.16, "HSE06-D3(BJ)": 6.57}, "band_edges_from_the_vacuum_eV": {"r²SCAN+rVV10": {"highest_filled": -7.01, "lowest_empty": -1.85}, "HSE06-D3(BJ)": {"highest_filled": -7.95, "lowest_empty": -1.38}}, "dipole_e_Å": -0.27}, "binding": {"value": {"quantity": "adsorption energy of the whole precursor, which is negative where it binds", "eV": {"r²SCAN+rVV10": -1.29, "HSE06-D3(BJ)": -1.27, "optB88-vdW": -1.29, "rev-vdW-DF2": -1.09}, "agreement": "The slab's 4 methods with dispersion agree on the sign, and span 0.20 eV, or 16% of r²SCAN+rVV10's value."}, "held_by": "bonding of its W to an inhibitor's O", "shortest_distances_Å": {"its W to an inhibitor's O": 2.12}, "height_of_its_W_above_the_undisturbed_layer's_highest_heavy_atom_Å": 0.5, "bader_charge_of_the_bound_molecule_e": -0.1}, "reactions": [{"sort": "exchange of its Cl with the face's O–H", "equation": "O–H* + WCl₅ → O–WCl₄* + HCl", "outcome": "DFT converged a saddle. On the way in between the inhibitors, the potential found no hump that lay above both its own top of the reaction and a level 1.1 eV under the gas.", "doubts": ["Some of these results are doubtful; see the notes after them."], "values": [{"quantity": "energy of the saddle, from the layer and the gas apart", "eV": {"r²SCAN+rVV10": 0.1, "HSE06-D3(BJ)": 0.02, "optB88-vdW": -0.06, "rev-vdW-DF2": 0.2}, "agreement": "The slab's 4 methods with dispersion disagree on the sign, and span 0.26 eV, or 260% of r²SCAN+rVV10's value."}, {"quantity": "barrier, from the bound precursor to the saddle", "eV": {"r²SCAN+rVV10": 1.39, "HSE06-D3(BJ)": 1.29, "optB88-vdW": 1.23, "rev-vdW-DF2": 1.28}, "agreement": "The slab's 4 methods with dispersion span 0.16 eV, or 12% of r²SCAN+rVV10's value."}, {"quantity": "that top less the same reaction's on the clean face, each from its own reactants apart, in its own cell and at its own best site, which needn't be the same one", "eV": {"r²SCAN+rVV10": 0.65, "HSE06-D3(BJ)": 0.58, "optB88-vdW": 0.48, "rev-vdW-DF2": 0.56}, "agreement": "The slab's 4 methods with dispersion agree on the sign, and span 0.17 eV, or 26% of r²SCAN+rVV10's value."}, {"quantity": "reaction energy with its last product in the gas, from the layer and the gas apart", "eV": {"r²SCAN+rVV10": -0.02, "HSE06-D3(BJ)": -0.22, "optB88-vdW": -0.2, "rev-vdW-DF2": 0.02}, "agreement": "The slab's 4 methods with dispersion lie on both sides of zero, and span 0.24 eV."}], "states": [{"state": "the reaction's top", "energy_eV": 0.1, "lengths_Å": {"H91–Cl124": 1.44, "W122–O90": 2.03, "O90–H91": 1.4, "W122–Cl124": 2.67}, "height_of_its_W_above_the_undisturbed_layer's_highest_heavy_atom_Å": -1.2, "bonded_neighbours_Å": {"O90": "Si71 1.63, W122 2.03", "H91": "Cl124 1.44", "W122": "O90 2.03, Cl127 2.24, Cl125 2.25, Cl123 2.27, Cl126 2.29, Cl124 2.67", "Cl124": "H91 1.44, W122 2.67"}, "bader_charges_e": {"O90": -1.42, "H91": 0.48, "W122": 2.38, "Cl124": -0.47}, "moments_muB": {"cell": 1.0, "W122": 0.76, "Cl126": 0.12}, "gap_eV": {"r²SCAN+rVV10": 0.75, "HSE06-D3(BJ)": 1.81}, "dipole_e_Å": -0.45}, {"state": "the surface without what leaves", "energy_eV": -0.02, "lengths_Å": {"W122–O90": 1.91}, "height_of_its_W_above_the_undisturbed_layer's_highest_heavy_atom_Å": -1.3, "bonded_neighbours_Å": {"O90": "Si71 1.61, W122 1.91", "W122": "O90 1.91, Cl125 2.22, Cl123 2.23, Cl127 2.26, Cl126 2.31"}, "bader_charges_e": {"O90": -1.39, "W122": 2.38}, "moments_muB": {"cell": 1.0, "W122": 0.74}, "gap_eV": {"r²SCAN+rVV10": 0.61, "HSE06-D3(BJ)": 1.7}, "dipole_e_Å": -0.31}], "positions_Å": {"the reaction's top": "Si71 10.21 0.73 14.49; O90 10.89 0.86 15.97; H91 10.10 0.61 17.10; W122 12.47 0.68 17.24; Cl123 12.26 -1.57 16.93; Cl124 10.15 0.27 18.50; Cl125 12.07 2.75 18.03; Cl126 14.05 0.28 18.84; Cl127 13.95 1.24 15.66"}, "notes_on_the_results": {"doubts": ["Its saddle wasn't followed down to the reactants and the products.", "In the learned potential its products didn't keep the equation's bonds while they lay together on the surface, so only their energy apart is given."]}}, {"sort": "an attack at the O that anchors the inhibitor, with a ligand going to the face's Si", "equation": "[C₂H₃O₂]* + WCl₅ → Cl* + [C₂H₃O₂]WCl₄", "outcome": "DFT converged a saddle, which in the learned potential leads from the whole precursor to the products. On the way in between the inhibitors, the potential found no hump that lay above both its own top of the reaction and a level 1.1 eV under the gas.", "doubts": ["Some of these results are doubtful; see the notes after them."], "values": [{"quantity": "energy of the saddle, from the layer and the gas apart", "eV": {"r²SCAN+rVV10": 0.45, "HSE06-D3(BJ)": 0.57, "optB88-vdW": 0.32, "rev-vdW-DF2": 0.61}, "agreement": "The slab's 4 methods with dispersion agree on the sign, and span 0.29 eV, or 64% of r²SCAN+rVV10's value."}, {"quantity": "barrier, from the bound precursor to the saddle", "eV": {"r²SCAN+rVV10": 1.73, "HSE06-D3(BJ)": 1.84, "optB88-vdW": 1.61, "rev-vdW-DF2": 1.7}, "agreement": "The slab's 4 methods with dispersion span 0.23 eV, or 13% of r²SCAN+rVV10's value."}, {"quantity": "reaction energy with all the products on the surface, from the layer and the gas apart", "eV": {"r²SCAN+rVV10": -0.97, "HSE06-D3(BJ)": -0.95, "optB88-vdW": -1.08, "rev-vdW-DF2": -0.85}, "agreement": "The slab's 4 methods with dispersion agree on the sign, and span 0.23 eV, or 24% of r²SCAN+rVV10's value."}, {"quantity": "reaction energy with its last product in the gas, from the layer and the gas apart", "eV": {"r²SCAN+rVV10": -0.24, "HSE06-D3(BJ)": -0.11, "optB88-vdW": -0.09, "rev-vdW-DF2": -0.19}, "agreement": "The slab's 4 methods with dispersion agree on the sign, and span 0.15 eV, or 62% of r²SCAN+rVV10's value."}], "states": [{"state": "the reaction's top", "energy_eV": 0.45, "lengths_Å": {"W122–O96": 2.37, "Cl123–Si72": 2.48, "W122–Cl123": 2.56, "O96–Si72": 1.86}, "height_of_its_W_above_the_undisturbed_layer's_highest_heavy_atom_Å": -1.4, "bonded_neighbours_Å": {"Si72": "O92 1.61, O60 1.64, O70 1.66, O96 1.86, Cl123 2.48", "O96": "C95 1.33, Si72 1.86, W122 2.37", "W122": "O97 2.21, O96 2.37, Cl124 2.27, Cl126 2.28, Cl125 2.29, Cl127 2.29, Cl123 2.56", "Cl123": "Si72 2.48, W122 2.56"}, "bader_charges_e": {"Si72": 3.28, "O96": -1.34, "W122": 2.36, "Cl123": -0.62}, "moments_muB": {"cell": 1.0, "W122": 0.74}, "gap_eV": {"r²SCAN+rVV10": 0.7, "HSE06-D3(BJ)": 1.72}, "dipole_e_Å": -0.37}, {"state": "the products on the surface", "energy_eV": -0.97, "lengths_Å": {"W122–O96": 2.08, "Cl123–Si72": 2.03, "W122–Cl123": 4.24, "O96–Si72": 4.84}, "height_of_its_W_above_the_undisturbed_layer's_highest_heavy_atom_Å": -0.2, "bonded_neighbours_Å": {"Si72": "O60 1.61, O92 1.61, O70 1.63, Cl123 2.03", "O96": "C95 1.28, W122 2.08", "W122": "O96 2.08, O97 2.11, Cl125 2.24, Cl124 2.25, Cl126 2.31, Cl127 2.33, C95 2.51", "Cl123": "Si72 2.03"}, "bader_charges_e": {"Si72": 3.29, "O96": -1.18, "W122": 2.43, "Cl123": -0.78}, "moments_muB": {"cell": 1.0, "W122": 0.74}, "gap_eV": {"r²SCAN+rVV10": 0.79, "HSE06-D3(BJ)": 1.81}, "dipole_e_Å": -0.29}, {"state": "the surface without what leaves", "energy_eV": -0.24, "lengths_Å": {"Cl123–Si72": 2.04}, "bonded_neighbours_Å": {"Si72": "O60 1.61, O92 1.61, O70 1.63, Cl123 2.04", "Cl123": "Si72 2.04"}, "bader_charges_e": {"Si72": 3.29, "Cl123": -0.79}, "gap_eV": {"r²SCAN+rVV10": 5.13, "HSE06-D3(BJ)": 6.52}, "dipole_e_Å": 0.05}], "notes_on_the_results": {"doubts": ["Its saddle is so flat that the precursor's and the reacting atoms' vibrations show no unstable mode, so it may be only a shoulder."]}}], "not_searched": ["The clean face's reaction WCl₅ → WCl₄* + Cl* wasn't searched here."], "rates": {"celsius": [250, 400, 550], "gas_pressure_Pa": 10, "log10_collisions_with_a_site_per_second": [4.1, 4.0, 4.0], "the_whole_molecule": {"vibrations": "estimated", "entropy_of_adsorption_J_per_mol_K_at_400_C_and_1_bar": -192, "desorption": {"log10_prefactor_per_second_at_400_C": 17.9, "arrhenius_activation_energy_eV_at_400_C": {"r²SCAN+rVV10": 1.28, "rev-vdW-DF2": 1.08, "optB88-vdW": 1.28, "HSE06-D3(BJ)": 1.26}, "log10_rate_constant_per_second": {"r²SCAN+rVV10": [5.5, 8.3, 10.0], "rev-vdW-DF2": [7.5, 9.8, 11.3], "optB88-vdW": [5.5, 8.3, 10.0], "HSE06-D3(BJ)": [5.7, 8.4, 10.1], "spread": [2.0, 1.5, 1.3]}}, "log10_share_of_sites_taken_if_it_did_not_react": {"r²SCAN+rVV10": [-1.5, -4.3, -6.0], "rev-vdW-DF2": [-3.4, -5.8, -7.3], "optB88-vdW": [-1.4, -4.2, -6.0], "HSE06-D3(BJ)": [-1.6, -4.4, -6.1], "spread": [2.0, 1.6, 1.3]}}, "reactions": [{"equation": "O–H* + WCl₅ → O–WCl₄* + HCl", "vibrations": "calculated and from the clean face and estimated", "over_its_transition_state_from_the_bound_molecule": {"log10_prefactor_per_second_at_400_C": 13.2, "arrhenius_activation_energy_eV_at_400_C": {"r²SCAN+rVV10": 1.39, "rev-vdW-DF2": 1.29, "optB88-vdW": 1.23, "HSE06-D3(BJ)": 1.3}, "log10_rate_constant_per_second": {"r²SCAN+rVV10": [-0.2, 2.8, 4.7], "rev-vdW-DF2": [0.8, 3.6, 5.3], "optB88-vdW": [1.4, 4.0, 5.7], "HSE06-D3(BJ)": [0.8, 3.5, 5.3], "spread": [1.6, 1.2, 1.0]}}, "log10_chance_that_a_colliding_molecule_reacts_before_it_leaves": {"r²SCAN+rVV10": [-5.7, -5.5, -5.3], "rev-vdW-DF2": [-6.6, -6.2, -5.9], "optB88-vdW": [-4.1, -4.3, -4.3], "HSE06-D3(BJ)": [-4.9, -4.9, -4.8], "spread": [2.5, 1.9, 1.6]}, "log10_rate_per_site_per_second_if_it_were_the_only_reaction": {"r²SCAN+rVV10": [-1.6, -1.5, -1.3], "rev-vdW-DF2": [-2.6, -2.2, -1.9], "optB88-vdW": [-0.1, -0.2, -0.3], "HSE06-D3(BJ)": [-0.9, -0.9, -0.9], "spread": [2.5, 2.0, 1.6]}}, {"equation": "[C₂H₃O₂]* + WCl₅ → Cl* + [C₂H₃O₂]WCl₄, where the inhibitor's group is in square brackets", "vibrations": "estimated", "over_its_transition_state_from_the_bound_molecule": {"log10_prefactor_per_second_at_400_C": 13.2, "log10_rate_constant_per_second": {"r²SCAN+rVV10": [-4.0, -0.2, 2.3], "rev-vdW-DF2": [-3.7, 0.1, 2.5], "optB88-vdW": [-2.9, 0.7, 3.0], "HSE06-D3(BJ)": [-5.1, -1.0, 1.6], "spread": [2.2, 1.7, 1.4]}}, "log10_rate_per_site_per_second_if_it_were_the_only_reaction": {"r²SCAN+rVV10": [-5.5, -4.5, -3.8], "rev-vdW-DF2": [-7.0, -5.7, -4.8], "optB88-vdW": [-4.3, -3.5, -3.0], "HSE06-D3(BJ)": [-6.7, -5.4, -4.5], "spread": [2.7, 2.2, 1.8]}}]}}, "run_times": ["annealing of the layer with the learned potential PET-MAD and D3(BJ), 2 runs (121 to 126 atoms): 353 to 488 s each on 16 vCPUs (AMD EPYC).", "search for the precursor's poses on the layer with the learned potential PET-MAD and D3(BJ), 2 runs (127 to 132 atoms): 907 to 912 s each on 16 vCPUs (AMD EPYC).", "search for the precursor's reaction in the layer with the learned potential PET-MAD and D3(BJ), 4 runs (127 to 132 atoms): 2,181 to 3,242 s each on 16 vCPUs (AMD EPYC, Intel Xeon).", "r²SCAN+rVV10 relaxation of a molecule in the DFT code, with the learned potential PET-MAD choosing the steps, 2 runs (2 to 6 atoms): 15 to 269 s each on 8 vCPUs (AMD EPYC, Intel Xeon).", "r²SCAN+rVV10 single point of a molecule in the DFT code, with a search for lower electronic states, 2 runs (2 to 6 atoms): 16 to 47 s each on 8 vCPUs (AMD EPYC).", "r²SCAN+rVV10 relaxation, with the learned potential PET-MAD choosing the steps, 19 runs (115 to 132 atoms): 30 to 714 s each on 16 vCPUs (AMD EPYC, Intel Xeon).", "anneals by molecular dynamics, and relaxations with a learned potential, and not DFT, 6 runs (127 to 132 atoms): 135 to 319 s each on one shared H100.", "r²SCAN+rVV10 single point, with a search for lower electronic states, 15 runs (115 to 132 atoms): 57 to 439 s each on 16 vCPUs (AMD EPYC, Intel Xeon).", "r²SCAN+rVV10 search for a saddle in the DFT code, with the learned potential PET-MAD choosing the steps, 6 runs (127 to 132 atoms): 206 to 369 s each on 16 vCPUs (AMD EPYC, Intel Xeon).", "r²SCAN+rVV10 relaxation of a molecule in the DFT code, with the learned potential PET-MAD choosing the steps, 2 runs (12 atoms): 60 to 97 s each on 16 vCPUs (AMD EPYC, Intel Xeon).", "r²SCAN+rVV10 single point of a molecule in the DFT code, with a search for lower electronic states, 2 runs (12 atoms): 32 to 70 s each on 16 vCPUs (AMD EPYC, Intel Xeon).", "rev-vdW-DF2 single point, with a search for lower electronic states, 2 runs (121 to 126 atoms): 42 to 51 s each on 16 vCPUs (AMD EPYC).", "optB88-vdW single point, with a search for lower electronic states, 2 runs (121 to 126 atoms): 52 to 56 s each on 16 vCPUs (AMD EPYC).", "HSE06-D3(BJ) single point, with a search for lower electronic states (126 atoms): 15 s on one H100.", "rev-vdW-DF2 single point of a molecule in the DFT code, with a search for lower electronic states, 2 runs (2 to 6 atoms): 15 to 43 s each on 8 vCPUs (AMD EPYC).", "optB88-vdW single point of a molecule in the DFT code, with a search for lower electronic states, 2 runs (2 to 6 atoms): 11 to 40 s each on 8 vCPUs (AMD EPYC).", "HSE06-D3(BJ) single point of a molecule in the DFT code, with a search for lower electronic states, 3 runs (6 to 12 atoms): 81 to 96 s each on 16 vCPUs (AMD EPYC, Intel Xeon).", "HSE06-D3(BJ) single point of a molecule in the DFT code, with a search for lower electronic states (2 atoms): 14 s on 8 vCPUs (AMD EPYC).", "rev-vdW-DF2 single point of a molecule in the DFT code, with a search for lower electronic states, 2 runs (12 atoms): 58 to 80 s each on 16 vCPUs (Intel Xeon).", "optB88-vdW single point of a molecule in the DFT code, with a search for lower electronic states, 2 runs (12 atoms): 38 to 90 s each on 16 vCPUs (Intel Xeon).", "rev-vdW-DF2 single points on 7 structures in the DFT code, with a search for lower electronic states (132 atoms): 1,129 s on 16 vCPUs (AMD EPYC).", "optB88-vdW single points on 7 structures in the DFT code, with a search for lower electronic states (132 atoms): 488 s on 16 vCPUs (AMD EPYC).", "HSE06-D3(BJ) single points on 7 structures in the DFT code, with a search for lower electronic states (132 atoms): 2,423 s on 16 vCPUs (AMD EPYC).", "r²SCAN+rVV10 force constants by finite differences in the DFT code, 6 runs (121 to 132 atoms): 209 to 1,566 s each on 16 vCPUs (AMD EPYC, Intel Xeon).", "r²SCAN+rVV10 force constants by finite differences in the DFT code (6 atoms): 351 s on 8 vCPUs (AMD EPYC).", "HSE06-D3(BJ) single point, with a search for lower electronic states (121 atoms): 15 s on one H200.", "rev-vdW-DF2 single points on 6 structures in the DFT code, with a search for lower electronic states (127 atoms): 405 s on 16 vCPUs (AMD EPYC).", "optB88-vdW single points on 6 structures in the DFT code, with a search for lower electronic states (127 atoms): 518 s on 16 vCPUs (AMD EPYC).", "HSE06-D3(BJ) single points on 6 structures in the DFT code, with a search for lower electronic states (127 atoms): 3,199 s on 16 vCPUs (AMD EPYC)."]}